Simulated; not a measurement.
{"formula": "Sc6SbP2S3", "space_group": "C2/m", "property": "Mössbauer parameters", "of": {"nucleus": "121Sb"}, "method": {"name": "r²SCAN", "program": "dft", "known_error": "In our tests its isomer shifts missed 16 measured ones by 0.5 mm/s on average, and its quadrupole couplings missed 83 measured ones of various elements, three of them Sb's, by 10% in the median."}, "notes": ["The parameters are for atoms at rest. Velocities are for the γ ray of 37.13 keV. The coupling is eQVzz, for the ground level's tabulated quadrupole moment Q of −543 mb (Stone, IAEA, INDC(NDS)-0833, 2021).", "The isomer shift is against InSb, from the density at the nucleus by a straight line that is fitted to the measured shifts of 16 sites. In our tests that line put InSb itself at +0.47 mm/s, and not at zero. How well it ranks similar crystals hasn't been tested.", "Spin–orbit coupling is left out, which can move the gradients at and beside Sb. In our tests it moved some heavy elements' by next to nothing, and Bi's in Bi₂Se₃ by over half."], "structure": {"cell": {"a": 16.542, "b": 3.78, "c": 7.637, "beta": 103.09}, "sites": [["Sc", "4i", 0.1708, 0, 0.5784], ["Sc", "4i", 0.175, 0, 0.1014], ["Sc", "4i", 0.4957, 0, 0.7264], ["Sb", "2a", 0, 0, 0], ["P", "4i", 0.3324, 0, 0.6638], ["S", "2c", 0, 0, 0.5], ["S", "4i", 0.3352, 0, 0.1668]], "relaxed_in": "r²SCAN", "starting_structure": "a calculated one from the Alexandria database"}, "values": {"sites": {"Sb": {"isomer_shift_mm_per_s": 1.39, "quadrupole_coupling_mm_per_s": -1.21, "Vzz_1e21_V_per_m2": 2.76, "asymmetry": 0.32, "Vzz_axis": "along b"}}}, "ground_state": {"method": "r²SCAN", "program": "dft", "energy_above_hull_meV_per_atom": 52, "magnetic_order": "none"}, "notes_on_the_results": {"notes": ["By Löwdin's projections, Sb's valence shell holds 1.55 s and 4.06 p electrons, of which the p orbital along the axis of Vzz holds 1.32 electrons, and the two across it 1.37 each on average. These counts move charge from anions to cations, so they compare only between sites with like neighbours, and to about 0.03 electron. In our tests an imbalance of under 0.2 electron followed the gradient poorly. In a few test crystals an s electron was worth about −19 mm/s of shift, and a p electron +1."]}, "run_times": {"this_property": ["r²SCAN single point with electric field gradients, 2 runs (12 atoms): 20 s (450 k-points) and 23 s (972 k-points) on 16 vCPUs (AMD EPYC).", "r²SCAN single point (12 atoms, 450 k-points): 17 s on 16 vCPUs (AMD EPYC).", "Together these used 16 vCPU-minutes."]}}